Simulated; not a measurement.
{"formula": "BaBiNpO2", "space_group": "P1", "property": "band gap", "method": {"name": "HSE06, without phonons or spin–orbit coupling", "program": "dft", "known_error": "In our tests HSE06 left no gap in two magnets that are measured to have one of about 1 eV or more."}, "notes": ["The calculation keeps the crystal's symmetry, so it could miss a gap that needs orbitals or charges to order, or atoms to pair.", "The remaining notes are on the crystal's structure and ground state.", "A partly filled 5f shell has several states in r²SCAN, and a calculation can end in one that is up to 0.1 eV per atom above the lowest, with another gap and another ranking of the magnetic orders. In our tests, r²SCAN's volumes for metals with moments on uranium, plutonium or americium ran from 6% too small to 15% too large. An order of the 5f electrons can distort a crystal far more here than it really does: in our tests it strained a cubic one by 3.5%.", "The ground state's moments on neptunium are the spins alone, without the orbital moments that spin–orbit coupling brings. The real moments on neptunium, and their order, may be quite different, and in many such metals they vanish.", "DFT can miss strong correlation in the 5f bands of neptunium, so the real states at the Fermi level may be quite different.", "Without a U, r²SCAN+rVV10 can turn an insulating oxide or halide with moments into a metal.", "r²SCAN+rVV10 can give a metal moments that are too large, or that the real one lacks, and can choose the wrong order."], "caution": "The crystal's structure or ground state is in some doubt; see the notes after the results.", "values": {"band_gap_eV": 0.0}, "structure": {"cell": {"a": 8.216, "b": 8.337, "c": 8.492, "alpha": 65.45, "beta": 88.58, "gamma": 75.79}, "sites": [["Ba", "1a", 0, 0, 0], ["Ba", "1a", 0.1589, 0.4081, 0.5953], ["Ba", "1a", 0.4993, 0.0085, 0.4951], ["Ba", "1a", 0.6594, 0.4079, 0.0931], ["Bi", "1a", 0.2634, 0.7114, 0.8068], ["Bi", "1a", 0.3973, 0.6982, 0.2931], ["Bi", "1a", 0.7599, 0.7103, 0.3145], ["Bi", "1a", 0.8979, 0.7028, 0.7815], ["Np", "1a", 0.1698, 0.3379, 0.1084], ["Np", "1a", 0.4922, 0.0681, 0.981], ["Np", "1a", 0.6701, 0.3385, 0.613], ["Np", "1a", 0.9912, 0.0729, 0.4803], ["O", "1a", 0.1792, 0.2307, 0.3965], ["O", "1a", 0.215, 0.2084, 0.9339], ["O", "1a", 0.4366, 0.2093, 0.1575], ["O", "1a", 0.4765, 0.1931, 0.6865], ["O", "1a", 0.6888, 0.2268, 0.898], ["O", "1a", 0.7224, 0.2109, 0.4319], ["O", "1a", 0.9428, 0.1973, 0.6595], ["O", "1a", 0.9777, 0.1801, 0.1959]], "relaxed_in": "r²SCAN+rVV10", "starting_structure": "a calculated one from the Alexandria database"}, "ground_state": {"method": "r²SCAN+rVV10", "program": "dft", "energy_above_hull_meV_per_atom": 150, "band_gap_eV": 0.0, "band_gap_with_spin_orbit_eV": 0.0, "magnetic_order": "ferromagnetic", "kind_of_order_is_decided_in_this_method": false}, "notes_on_the_results": {"notes": ["Neither spin has a gap at the Fermi level in HSE06.", "The remaining notes are on the crystal's structure and ground state.", "The crystal's relaxation began in space group Cmcm with 10 atoms in the primitive cell, and didn't keep that symmetry.", "The magnetic order is undecided, since an order that lay near or below parallel spins in rougher runs has no final run on this structure.", "Spin–orbit coupling takes the ground state's density of states at the Fermi level from 0.16 to 0.23 per eV per atom."]}, "run_times": {"this_property": ["HSE06 single point with band energies, 2 runs (20 atoms, 36 k-points, bands at 10 k-points, spin-polarised): 88 min to 1.8 h each on 32 vCPUs (Intel Xeon).", "PBEsol+U single point, 3 runs (20 atoms, 8 k-points, spin-polarised): 87 s to 11 min each on 4 vCPUs (Intel Xeon), summing to 16 min.", "PBEsol+U search for the lowest filling of the orbitals (20 atoms, 8 k-points, spin-polarised, light settings): 13 min on 4 vCPUs (Intel Xeon).", "HSE06 single point with band energies, with its SCF unconverged, 4 runs (20 atoms, 36 k-points, bands at 10 k-points, spin-polarised): 9.5 to 15 min each on 32 vCPUs (Intel Xeon), summing to 49 min.", "Together these used 131 vCPU-hours."]}}